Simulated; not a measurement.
{"formula": "AgGeIrO6", "space_group": "C2/c", "property": "magnetic moments under pressure", "method": {"name": "r²SCAN, from cells of slightly less and more volume with the shape and atoms relaxed, at 0 K", "program": "dft", "known_error": "In our tests of r²SCAN on three strongly magnetic metals, the net moment's fall with pressure was within 12% of the measured one in two of them, but three times too small in YFe₂, and in 29 crystals whose d ln m/d ln V was 1 or more, another meta-GGA found no magnetic order in half, and typically differed by a factor of two in the rest."}, "notes": ["The values leave out spin–orbit coupling.", "The remaining notes are on the crystal's structure and ground state.", "Without a U, r²SCAN can turn an insulating oxide or halide with moments into a metal.", "The magnetic orders were compared without spin–orbit coupling, which is strong on Ir, and can change which is lowest.", "r²SCAN can give a metal moments that are too large, or that the real one lacks, and can choose the wrong order."], "structure": {"cell": {"a": 5.021, "b": 8.823, "c": 9.35, "beta": 92.13}, "sites": [["Ag", "4a", 0, 0, 0], ["Ge", "4e", 0, 0.3173, 0.25], ["Ir", "4e", 0, 0.6509, 0.25], ["O", "8f", 0.1387, 0.4832, 0.3615], ["O", "8f", 0.1899, 0.1709, 0.3639], ["O", "8f", 0.1967, 0.2014, 0.8591]], "relaxed_in": "r²SCAN", "starting_structure": "a calculated one from the Alexandria database"}, "values": {"log_moment_slope_with_log_volume": 1.08, "hydrostatic_bulk_modulus_GPa": 94.6}, "ground_state": {"method": "r²SCAN", "program": "dft", "energy_above_hull_meV_per_atom": 90, "magnetic_order": "antiferromagnetic"}, "notes_on_the_results": {"notes": ["With 2% less and more volume (steps of 0.02 in ln V), and the shape and atoms relaxed, in the same magnetic order, the pressure changes by +2.02 and −1.76 GPa, which is a bulk modulus of 94.6 GPa. Each 1% of volume changes a by 0.09%, b by 0.16% and c by 0.76%, and the angles too.", "The integral of the spin density's size, which is 0.27 μB per atom, changes by −2.49% when squeezed and by +1.84% when stretched, so d ln m/d ln V is 1.08.", "The remaining notes are on the crystal's structure and ground state.", "The crystal's relaxation began in space group P-31c with 18 atoms in the primitive cell, and didn't keep that symmetry.", "Spin–orbit coupling takes the ground state's density of states at the Fermi level from 0.11 to 0.15 per eV per atom."]}, "run_times": {"this_property": ["r²SCAN relaxation in a fixed cell, 9 runs (36 atoms, 224 k-points, spin-polarised): from 75 s (2 steps) to 2.8 min (7 steps) on 16 vCPUs (AMD EPYC), summing to 17 min."]}}